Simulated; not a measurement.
{"formula": "Zr2IrAu", "space_group": "Amm2", "property": "orbital make-up of the electronic states", "method": {"name": "r²SCAN, with Löwdin's projections of the states", "program": "our DFT code", "known_error": "In our tests on 61 crystals, our DFT code and VASP agreed within 0.05 eV on a centre and 1 point on a share nine times in ten, but another choice of orbitals often changes a share by 10 to 60% of itself, and typically moves a centre by 0.1 eV, or by 0.3 for an early metal's d and 0.7 for a metal's p."}, "notes": ["Our DFT code projects the states on free atoms' orbitals, made orthogonal by Löwdin's method, and our own script averages over energy, so counts and shares are approximate.", "A shell's centre is the mean energy of the middle 80% of its filled states, over all its element's atoms, and its marks are the means around their 10% and 90% points. Its count includes its share of the bonds, so a formally empty shell has one too.", "Energies are from the Fermi level, and states are counted down to −12 eV, or −17 for Zr 4d. A shell may have gaps between its marks, so its centre is a mean and needn't be a level. Weight in a distant band can pull a mark far out, and the centre too.", "Densities of states are of both spins, and are converged to about 5%, except beside narrow peaks and in dips. Those at the Fermi level are averaged over about 0.1 eV, so beside a steep edge they take in its tail.", "The rest of the states lies in shells that aren't named, such as most elements' outer s, or in no orbital, as between the atoms. Most metals' empty p shells aren't projected on, so their neighbours' counts and shares take in part of that weight.", "These states are calculated without spin–orbit coupling, which would split Au 5d and Ir 5d."], "structure": {"cell": {"a": 4.343, "b": 3.405, "c": 10.467}, "sites": [["Zr", "2a", 0, 0, 0], ["Zr", "2b", 0.5, 0, 0.288], ["Ir", "2a", 0, 0, 0.7433], ["Au", "2b", 0.5, 0, 0.5595]], "relaxed_in": "r²SCAN", "starting_structure": "a calculated one from the Alexandria database"}, "values": {"filled_shells": {"Zr 4d": {"electrons_per_atom": 3.0, "centre_eV": -2.6, "lower_mark_eV": -6.0, "upper_mark_eV": -0.5}, "Ir 5d": {"electrons_per_atom": 8.0, "centre_eV": -2.97, "lower_mark_eV": -4.6, "upper_mark_eV": -1.7}, "Au 5d": {"electrons_per_atom": 9.4, "centre_eV": -5.87, "lower_mark_eV": -6.4, "upper_mark_eV": -4.2}}, "states_at_the_fermi_level_per_eV_per_atom": 0.58, "mean_states_per_eV_per_atom_in_ranges_from_the_fermi_level": {"−1.5 to 0 eV": 0.65, "−0.3 to 0 eV": 0.46, "0 to 0.3 eV": 0.57, "0 to 1.5 eV": 0.74}, "shares_at_the_fermi_level_percent": {"Zr 4d": 58, "Ir 5d": 13, "Au 5d": 3, "the rest": 26}, "states_at_the_fermi_level_per_eV_per_atom_of_its_element": {"Zr 4d": 0.68, "Ir 5d": 0.3, "Au 5d": 0.073}}, "ground_state": {"method": "r²SCAN", "program": "our DFT code", "energy_above_hull_meV_per_atom": 0, "magnetic_order": "none"}, "notes_on_the_results": {"notes": ["Within 1.5 eV of the Fermi level the density of states, per eV and atom and averaged over about 0.1 eV, is highest (1.25) at the upper end of that range. Within 1.5 eV of the Fermi level it is lowest (0.31) at the lower end of that range."]}, "run_times": {"this_property": ["Our DFT code, r²SCAN single point with density of states (4 atoms, 968 k-points, 6,000-point k-mesh for the density of states): 18 s on 16 vCPUs (AMD EPYC)."]}}